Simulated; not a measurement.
{"formula": "Ca2PdZn", "space_group": "P4/mmm", "property": "plasma frequency and Fermi velocity", "method": {"name": "r²SCAN", "program": "The DFT code and BoltzTraP2 26.3.1", "known_error": "In our tests on 28 metals, its plasma frequencies missed the measured ones by 13% in the median and were mostly too high, most of all in the magnets Fe and FeSn, at 1.7 and 2.6 times the measured."}, "notes": ["BoltzTraP2 interpolated the bands from 210 irreducible k-points. The sums over the Fermi surface are at 300 K, without spin–orbit coupling. The plasma frequency is Drude's, unscreened. All electrons are taken to have one mean free path λ, which isn't calculated. Correlations that make electrons heavier are left out."], "caution": "The crystal's structure or ground state is in some doubt; see the notes after the results.", "values": {"plasma_frequency_eV": 5.82, "rms_fermi_velocity_1e5_m_per_s": 6.82, "resistivity_times_mean_free_path_1e-16_ohm_m2": 10.8, "lowest_plasma_frequency_eV": 4.85, "highest_plasma_frequency_eV": 6.26, "resistivity_times_mean_free_path_along_best_axis_1e-16_ohm_m2": 9.87, "resistivity_times_mean_free_path_along_worst_axis_1e-16_ohm_m2": 13.5}, "structure": {"cell": {"a": 5.013, "c": 3.628}, "sites": [["Ca", "2e", 0, 0.5, 0.5], ["Pd", "1a", 0, 0, 0], ["Zn", "1c", 0.5, 0.5, 0]], "relaxed_in": "r²SCAN", "starting_structure": "a calculated one from the Alexandria database"}, "ground_state": {"method": "r²SCAN", "program": "dft", "energy_above_hull_meV_per_atom": 97, "magnetic_order": "none"}, "notes_on_the_results": {"notes": ["The plasma frequency is 6.26 eV in the ab plane and 4.85 along c, with a root mean square of 5.82. On their own k-mesh, these sums have 0.64 states per eV and atom at the Fermi level.", "The resistivity times λ is 9.87 × 10⁻¹⁶ Ω m² in the ab plane and 13.5 along c, with a harmonic mean of 10.8.", "The remaining notes are on the crystal's structure and ground state.", "Another structure of this formula, one from OQMD in space group P2_1/m, lies 96 meV per atom below the crystal."]}, "run_times": {"this_property": ["r²SCAN single point with band energies, 3 runs (4 atoms, 448 k-points): from 8 s (bands at 90 k-points) to 12 s (bands at 320 k-points) on 4 vCPUs (Intel Xeon), summing to 31 s.", "BoltzTraP2, band interpolation and Boltzmann transport, 2 runs (4 atoms, 3 bands): 7 s (90 irreducible k-points) and 7 s (210 irreducible k-points) on 4 vCPUs (AMD EPYC).", "Together these used 3.0 vCPU-minutes."]}}